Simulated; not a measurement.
{"formula": "Be2(AsO4)(OH)·2H2O", "space_group": "P2_1/c", "property": "electric field gradients and quadrupole couplings", "method": {"name": "r²SCAN+rVV10", "program": "dft", "known_error": "In our tests on 74 crystals, 83 quadrupole couplings of various elements lay typically 10% from the measured ones, and within 25% four times in five, though small ones can be far off."}, "notes": ["The gradients are for atoms at rest. Vzz is the tensor's principal value of largest size. A coupling is the size of eQVzz/h, for the isotope's tabulated quadrupole moment Q (Stone, IAEA, INDC(NDS)-0833, 2021). A site's number counts its element's sites in the structure's order.", "Our tests had no ²H. Where water or a CH₃, NH₃ or NH₄ group turns, a measured coupling is an average, and can be far smaller.", "The remaining notes are on the crystal's structure and ground state.", "The gap in r²SCAN+rVV10 is typically 20 to 30% too narrow, by our tests."], "caution": "Some of these results are doubtful; see the notes after them.", "values": {"sites": {"Be1": {"Vzz_1e21_V_per_m2": 0.104, "asymmetry": 0.97, "isotope": "9Be", "quadrupole_coupling_size_MHz": 0.133, "highest_NQR_line_MHz": 0.076}, "Be2": {"Vzz_1e21_V_per_m2": -0.112, "asymmetry": 0.21, "isotope": "9Be", "quadrupole_coupling_size_MHz": 0.143, "highest_NQR_line_MHz": 0.072}, "H1": {"Vzz_1e21_V_per_m2": 3.02, "asymmetry": 0.12, "isotope": "2H", "quadrupole_coupling_size_MHz": 0.209, "highest_NQR_line_MHz": 0.163}, "H2": {"Vzz_1e21_V_per_m2": 4.25, "asymmetry": 0.08, "isotope": "2H", "quadrupole_coupling_size_MHz": 0.294, "highest_NQR_line_MHz": 0.227}, "H3": {"Vzz_1e21_V_per_m2": 2.95, "asymmetry": 0.14, "isotope": "2H", "quadrupole_coupling_size_MHz": 0.204, "highest_NQR_line_MHz": 0.16}, "H4": {"Vzz_1e21_V_per_m2": 2.91, "asymmetry": 0.17, "isotope": "2H", "quadrupole_coupling_size_MHz": 0.201, "highest_NQR_line_MHz": 0.159}, "H5": {"Vzz_1e21_V_per_m2": 2.85, "asymmetry": 0.14, "isotope": "2H", "quadrupole_coupling_size_MHz": 0.197, "highest_NQR_line_MHz": 0.155}, "As": {"Vzz_1e21_V_per_m2": 2.03, "asymmetry": 0.69, "Vzz_axis": "at 24° to its shortest bond (to O)", "isotope": "75As", "quadrupole_coupling_size_MHz": 15.3, "highest_NQR_line_MHz": 8.23}, "O1": {"Vzz_1e21_V_per_m2": 12.7, "asymmetry": 0.34, "isotope": "17O", "quadrupole_coupling_size_MHz": 7.88, "highest_NQR_line_MHz": 2.31}, "O2": {"Vzz_1e21_V_per_m2": 12.6, "asymmetry": 0.33, "isotope": "17O", "quadrupole_coupling_size_MHz": 7.79, "highest_NQR_line_MHz": 2.29}, "O3": {"Vzz_1e21_V_per_m2": 12.8, "asymmetry": 0.31, "isotope": "17O", "quadrupole_coupling_size_MHz": 7.91, "highest_NQR_line_MHz": 2.33}, "O4": {"Vzz_1e21_V_per_m2": 12.6, "asymmetry": 0.65, "isotope": "17O", "quadrupole_coupling_size_MHz": 7.77, "highest_NQR_line_MHz": 2.18}, "O5": {"Vzz_1e21_V_per_m2": -12.6, "asymmetry": 0.64, "isotope": "17O", "quadrupole_coupling_size_MHz": 7.8, "highest_NQR_line_MHz": 2.19}, "O6": {"Vzz_1e21_V_per_m2": 13.0, "asymmetry": 0.39, "isotope": "17O", "quadrupole_coupling_size_MHz": 8.02, "highest_NQR_line_MHz": 2.34}, "O7": {"Vzz_1e21_V_per_m2": -13.6, "asymmetry": 0.56, "isotope": "17O", "quadrupole_coupling_size_MHz": 8.41, "highest_NQR_line_MHz": 2.39}}}, "structure": {"cell": {"a": 6.441, "b": 11.032, "c": 9.048, "beta": 117.18}, "sites": [["Be", "4e", 0.0806, 0.1949, 0.0515], ["Be", "4e", 0.3195, 0.0774, 0.6257], ["H", "4e", 0.2059, 0.0189, 0.9858], ["H", "4e", 0.2177, 0.1891, 0.7785], ["H", "4e", 0.3008, 0.6585, 0.759], ["H", "4e", 0.3186, 0.5422, 0.8691], ["H", "4e", 0.4258, 0.0854, 0.1246], ["As", "4e", 0.0771, 0.6153, 0.2057], ["O", "4e", 0.0793, 0.7425, 0.6387], ["O", "4e", 0.086, 0.6171, 0.3945], ["O", "4e", 0.1693, 0.0456, 0.4292], ["O", "4e", 0.222, 0.1969, 0.6738], ["O", "4e", 0.2683, 0.1001, 0.0307], ["O", "4e", 0.319, 0.5403, 0.2326], ["O", "4e", 0.4114, 0.5993, 0.8383]], "relaxed_in": "r²SCAN+rVV10", "starting_structure": "a measured one from the Crystallography Open Database"}, "ground_state": {"method": "r²SCAN+rVV10", "program": "dft", "energy_above_hull_meV_per_atom": 0, "magnetic_order": "none"}, "notes_on_the_results": {"notes": ["By Löwdin's projections, As's p orbital along the axis of Vzz holds 0.65 electrons, and the two across it 0.66 each on average. These counts move charge from anions to cations, so they compare only between sites with like neighbours, and to about 0.03 electron. In our tests an imbalance of under 0.2 electron followed the gradient poorly.", "Where the asymmetry is near 1, Vzz's sign and axis say little."]}, "run_times": {"this_property": ["r²SCAN+rVV10 single point with electric field gradients (60 atoms, 72 k-points): 23 s on 16 vCPUs (AMD EPYC).", "r²SCAN+rVV10 single point (60 atoms, 72 k-points): 38 s on 16 vCPUs (AMD EPYC).", "Together these used 16 vCPU-minutes."]}}